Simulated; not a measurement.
{"material": "amorphous LaAlO₃", "defect": "interstitial C", "method": "These results are calculated by density functional theory, in the hybrid HSE06 unless a key names another functional. The film is modelled by 6 periodic cells, with no surface, which were chosen from 8 for a low energy and a wide gap. First the learned potential PET-MAD-S 1.6 quenched them from the melt at about 60 K/ps, with springs to keep hot anions from pairing. r²SCAN then aged each by keeping whichever of over 100 local disturbances lowered it, and r²SCAN+rVV10 relaxed it to zero stress. Plain r²SCAN then relaxed its atoms once more. Each site is a random hollow of a cell. The film only relaxes about the defect, and isn't melted or annealed with it, so an impurity that was there during growth may be bonded otherwise. The search can move the defect by a bond or more, and to another place at each charge. Our plane-wave PAW DFT code relaxed each charge at fixed volume and spin, first in r²SCAN (500 eV) from distorted starts and from the neighbouring charges' structures, and then in HSE06 (450 eV) from the best of those, at the k-point (¼, ¼, ¼), with Γ too for the band edges. Spin–orbit coupling and zero-point motion are left out. Charged cells have Kumagai and Oba's correction, and vertical levels that of Gake et al., both in our own code, with the film's dielectric constants from perturbation theory in r²SCAN, at Γ in one to three of its cells.", "known_error": "In our tests, mostly on vacancies, H and main-group guests in oxides and nitrides, a site's thermodynamic level in HSE06 moved by 0.05 eV in VASP at the same structures (root mean square), by 0.2 in a cell four times as large, and by 0.2 with 60% more starts, which moved a mean of six sites by 0.1. Most hardly moved, and a few by 1 eV or more. Those starts moved HSE06's vertical levels by 0.4 eV, and formation energies in both HSE06 and r²SCAN by 0.2, apart from two sites in Si₃N₄. Where we compared them, HSE06's gaps of such cells lay from about 1.5 eV under measured ones (SiO₂ and AlN) to about 1 over (Nb₂O₅), so whether a level near an edge is in a real film's gap isn't settled.", "check_against_measurements": "In HSE06, eleven vertical levels in amorphous oxides were 0.9 eV from measured absorption, photoemission and detrapping energies (root mean square), which misses our bar of 0.6, though an absorption also has the attraction that these leave out. The error in a change was 1.2 eV, against 2.1 for predicting none. HSE06's thermodynamic levels in two silicate glasses failed against redox potentials in melts: under 80% of pairs were in order, and changes were worse than predicting none. A melt compensates each charge and these cells don't, and the errors follow the defect's charge, by about 1 eV for each unit.", "definitions": "A level is the Fermi level at which two relaxed charges are equal in energy, whatever barrier lies between them. A vertical level keeps the atoms of its first charge, and has no attraction between electron and hole. Each method's edges are its own highest filled and lowest empty levels of the same cell with nothing added. They can be tail states, and they and the film's own traps can lie on the miscoordinated atoms that a fast quench leaves. U is the level at which a charge gains an electron less that at which it loses one. It is given only at sites where every carrier is on or beside the defect, and the spin on the C changes in both steps with no bond between anions made or broken, so its mean needn't be the difference of the mean levels. A carrier counts as spread if under about half of it lies in a sphere of 15 atoms' volume. So small a cell can't hold a shallow, hydrogen-like state. A state with no unpaired electron is spin-restricted. Each method has its own state of each charge, which is the lowest that it found, except that one with a spread carrier has to be 0.7 eV lower to count, and one with a carrier trapped elsewhere 0.5 eV. Charges that weren't tried can be lower, as the film itself can trap further carriers. A bond is any contact within 0.45 Å of the covalent radii's sum that no third atom bridges at over 80°. Formation energies have the Fermi level at the method's own valence edge, and exchange atoms with graphite. They leave out what the glass itself gained, where undoing the defect shows a gain. If the C held all the change, its formal valence would be the charge. An atom's spin or share is that in its Voronoi cell.", "charges_tried": ["+4", "+3", "+2", "+1", "0", "−1", "−2", "−3", "−4"], "site": "3 of 6", "place_angstrom": [11.25, 3.51, 10.7], "the_host_cells_atoms_by_number_of_bonds_in_r2scan": {"Al": {"4": 19, "5": 2}, "La": {"6": 5, "7": 14, "8": 1, "9": 1}, "O": {"3": 23, "4": 38, "5": 2}}, "structure_before_relaxing_made_from_the_r2scan_host": {"lattice_angstrom": [[11.332, 0.289, -0.009], [0.288, 11.696, -0.043], [-0.014, -0.048, 11.391]], "positions_angstrom": {"Al1": [4.22, 6.89, 7.41], "Al2": [6.36, 9.76, 7.39], "Al3": [9.14, 10.61, 2.64], "Al4": [6.61, 5.69, 11.42], "Al5": [6.02, 2.15, 4.17], "Al6": [5.39, 3.03, 1.18], "Al7": [9.27, 9.07, 5.25], "Al8": [6.73, 0.78, 8.24], "Al9": [10.69, 9.24, 0.41], "Al10": [2.46, 10.74, 2.76], "Al11": [7.41, 11.11, 5.25], "Al12": [1.83, 2.21, 9.28], "Al13": [9.64, 5.77, 4.71], "Al14": [2.27, 3.76, 0.57], "Al15": [2.52, 9.67, 0.08], "Al16": [8.37, 2.14, 6.21], "Al17": [7.69, 10.4, 10.29], "Al18": [0.33, 8.42, 3.4], "Al19": [1.83, 5.72, 2.81], "Al20": [10.42, 1.6, 8.35], "Al21": [4.08, 7.48, 1.73], "La22": [7.16, 7.53, 2.71], "La23": [0.74, 7.24, 6.71], "La24": [10.28, 5.28, 1.05], "La25": [4.07, 8.84, 4.82], "La26": [1.41, 10.44, 8.62], "La27": [11.18, 1.09, 0.65], "La28": [5.16, 8.24, 10.09], "La29": [1.58, 6.44, 10.12], "La30": [5.7, 11.02, 2.06], "La31": [7.32, 6.85, 6.57], "La32": [8.86, 7.44, 9.9], "La33": [4.57, 4.0, 8.62], "La34": [3.71, 0.55, 6.22], "La35": [1.33, 3.65, 6.16], "La36": [4.19, 0.34, 10.24], "La37": [10.05, 4.83, 7.87], "La38": [11.36, 0.13, 5.2], "La39": [4.44, 5.01, 4.81], "La40": [2.5, 2.06, 3.14], "La41": [8.19, 2.7, 10.36], "La42": [8.75, 2.63, 3.09], "O43": [0.9, 5.41, 8.15], "O44": [11.14, 5.66, 5.6], "O45": [5.4, 5.62, 7.05], "O46": [6.68, 6.4, 9.81], "O47": [0.99, 8.23, 8.74], "O48": [1.59, 5.32, 1.06], "O49": [2.4, 3.65, 10.2], "O50": [7.17, 2.9, 5.22], "O51": [5.68, 11.31, 8.11], "O52": [2.44, 10.52, 6.48], "O53": [1.12, 2.66, 1.25], "O54": [5.78, 10.42, 5.69], "O55": [2.11, 4.34, 3.9], "O56": [7.66, 9.73, 2.36], "O57": [4.38, 2.38, 4.61], "O58": [1.89, 9.23, 3.41], "O59": [7.91, 9.44, 6.34], "O60": [3.21, 10.84, 1.17], "O61": [9.77, 1.91, 5.15], "O62": [5.22, 8.37, 7.45], "O63": [3.37, 9.92, 9.95], "O64": [4.96, 8.77, 2.56], "O65": [3.75, 3.53, 1.46], "O66": [8.91, 7.47, 4.58], "O67": [0.89, 0.22, 2.89], "O68": [9.0, 2.55, 7.82], "O69": [10.5, 9.46, 2.22], "O70": [1.67, 1.52, 5.32], "O71": [3.71, 6.55, 9.04], "O72": [6.22, 3.98, 11.37], "O73": [3.38, 6.54, 3.02], "O74": [3.4, 4.09, 6.66], "O75": [10.83, 7.5, 11.33], "O76": [9.23, 0.47, 2.06], "O77": [9.17, 9.74, -0.37], "O78": [10.13, 1.41, 10.04], "O79": [1.7, 0.75, 10.23], "O80": [11.07, 11.86, 7.42], "O81": [11.04, 9.12, 5.07], "O82": [8.59, 5.1, 5.97], "O83": [5.89, 6.99, 4.61], "O84": [8.08, 6.33, 0.85], "O85": [9.42, 4.93, 10.08], "O86": [7.49, 0.6, 6.64], "O87": [9.46, 3.07, 0.93], "O88": [0.76, 9.86, 11.37], "O89": [0.43, 2.48, 8.23], "O90": [7.25, 9.23, 8.97], "O91": [6.58, 0.5, 3.95], "O92": [6.18, 2.37, 8.69], "O93": [3.1, 7.04, 6.08], "O94": [3.8, 11.29, 3.76], "O95": [7.56, 0.32, 9.71], "O96": [3.06, 8.03, 0.41], "O97": [5.42, 6.73, 0.87], "O98": [9.02, 10.65, 4.44], "O99": [5.25, 1.35, 0.69], "O100": [0.45, 6.73, 3.13], "O101": [9.46, 4.92, 3.2], "O102": [3.29, 1.79, 8.36], "O103": [9.52, 7.13, 7.76], "O104": [6.15, 10.3, -0.23], "O105": [6.32, 3.06, 2.68], "C106": [11.25, 3.51, 10.7]}}, "gap_in_hse06_ev": 5.32, "gap_in_r2scan_ev": 4.25, "levels": [{"charges": "+4/+3", "above_valence_edge_in_hse06_ev": 3.16, "below_conduction_edge_in_hse06_ev": 2.16, "above_valence_edge_in_r2scan_ev": 2.28}, {"charges": "+3/+2", "above_valence_edge_in_hse06_ev": 1.63, "below_conduction_edge_in_hse06_ev": 3.69, "above_valence_edge_in_r2scan_ev": 0.77}, {"charges": "+2/+1", "above_valence_edge_in_hse06_ev": 4.08, "below_conduction_edge_in_hse06_ev": 1.25, "above_valence_edge_in_r2scan_ev": 3.17}, {"charges": "+1/0", "above_valence_edge_in_hse06_ev": 3.7, "below_conduction_edge_in_hse06_ev": 1.62, "above_valence_edge_in_r2scan_ev": 2.79, "notes_on_hse06": ["Here neither charge is the lowest anywhere in the gap."]}, {"charges": "0/−1", "above_valence_edge_in_hse06_ev": 3.64, "below_conduction_edge_in_hse06_ev": 1.69, "above_valence_edge_in_r2scan_ev": 2.88}, {"charges": "−1/−2", "above_valence_edge_in_hse06_ev": 3.91, "below_conduction_edge_in_hse06_ev": 1.42, "above_valence_edge_in_r2scan_ev": 2.91}, {"charges": "−2/−3", "above_valence_edge_in_hse06_ev": 4.18, "below_conduction_edge_in_hse06_ev": 1.14, "above_valence_edge_in_r2scan_ev": 3.5, "notes_on_hse06": ["Here neither charge is the lowest anywhere in the gap."]}, {"charges": "−3/−4", "above_valence_edge_in_hse06_ev": 3.51, "below_conduction_edge_in_hse06_ev": 1.81, "above_valence_edge_in_r2scan_ev": 2.77}, {"charges": "+4/+2", "above_valence_edge_in_hse06_ev": 2.4, "below_conduction_edge_in_hse06_ev": 2.93, "above_valence_edge_in_r2scan_ev": 1.53}, {"charges": "+2/0", "above_valence_edge_in_hse06_ev": 3.89, "below_conduction_edge_in_hse06_ev": 1.43, "above_valence_edge_in_r2scan_ev": 2.98}, {"charges": "+1/−1", "above_valence_edge_in_hse06_ev": 3.67, "below_conduction_edge_in_hse06_ev": 1.65, "above_valence_edge_in_r2scan_ev": 2.84}, {"charges": "−2/−4", "above_valence_edge_in_hse06_ev": 3.85, "below_conduction_edge_in_hse06_ev": 1.48, "above_valence_edge_in_r2scan_ev": 3.13}, {"charges": "+2/−1", "above_valence_edge_in_hse06_ev": 3.81, "below_conduction_edge_in_hse06_ev": 1.52, "above_valence_edge_in_r2scan_ev": 2.95}, {"charges": "−1/−4", "above_valence_edge_in_hse06_ev": 3.87, "below_conduction_edge_in_hse06_ev": 1.46, "above_valence_edge_in_r2scan_ev": 3.06}], "vertical_levels": [{"from_charge": "+3", "to_charge": "+4", "above_valence_edge_in_hse06_ev": 0.9, "below_conduction_edge_in_hse06_ev": 4.42}, {"from_charge": "+3", "to_charge": "+2", "above_valence_edge_in_hse06_ev": 4.55, "below_conduction_edge_in_hse06_ev": 0.78}, {"from_charge": "+2", "to_charge": "+3", "above_valence_edge_in_hse06_ev": -0.53, "below_conduction_edge_in_hse06_ev": 5.85, "notes_on_hse06": ["Here it lies within the valence band."]}, {"from_charge": "+2", "to_charge": "+1", "above_valence_edge_in_hse06_ev": 5.24, "below_conduction_edge_in_hse06_ev": 0.08}, {"from_charge": "+1", "to_charge": "+2", "above_valence_edge_in_hse06_ev": 2.67, "below_conduction_edge_in_hse06_ev": 2.66}, {"from_charge": "+1", "to_charge": "0", "above_valence_edge_in_hse06_ev": 5.46, "below_conduction_edge_in_hse06_ev": -0.14, "notes_on_hse06": ["Here it lies within the conduction band."]}, {"from_charge": "0", "to_charge": "+1", "above_valence_edge_in_hse06_ev": 1.59, "below_conduction_edge_in_hse06_ev": 3.74}, {"from_charge": "0", "to_charge": "−1", "above_valence_edge_in_hse06_ev": 4.84, "below_conduction_edge_in_hse06_ev": 0.48}, {"from_charge": "−1", "to_charge": "0", "above_valence_edge_in_hse06_ev": 2.43, "below_conduction_edge_in_hse06_ev": 2.89}, {"from_charge": "−1", "to_charge": "−2", "above_valence_edge_in_hse06_ev": 5.27, "below_conduction_edge_in_hse06_ev": 0.05}, {"from_charge": "−2", "to_charge": "−1", "above_valence_edge_in_hse06_ev": 2.06, "below_conduction_edge_in_hse06_ev": 3.26}, {"from_charge": "−3", "to_charge": "−2", "above_valence_edge_in_hse06_ev": 1.53, "below_conduction_edge_in_hse06_ev": 3.79}, {"from_charge": "−3", "to_charge": "−4", "above_valence_edge_in_hse06_ev": 4.38, "below_conduction_edge_in_hse06_ev": 0.94}, {"from_charge": "−4", "to_charge": "−3", "above_valence_edge_in_hse06_ev": 2.57, "below_conduction_edge_in_hse06_ev": 2.75}], "u_by_charge_in_hse06_ev": {"+3": -1.54, "+2": 2.45, "+1": -0.37, "0": -0.07, "−1": 0.27, "−2": 0.27, "−3": -0.67}, "states_in_hse06": [{"charge": "+4", "unpaired_electrons": 0, "lowest_of_the_charges_tried_at_fermi_levels": "below 2.40 eV", "formation_energy_in_r2scan_ev": -4.84, "correction_included_in_hse06_ev": 2.06, "bonds_of_the_added_C": "O at 1.25, O at 1.28, O at 1.31 Å", "unpaired_electrons_tried_in_either_method": [0], "starts": {"HSE06": 1, "r²SCAN": 8}, "largest_force_ev_per_angstrom": 0.048, "relaxed_positions_of_atoms_that_moved_over_0.15_angstrom": {"Al3": [9.07, 10.7, 2.54], "Al20": [10.35, 1.76, 8.4], "La24": [10.43, 5.75, 1.38], "La27": [11.43, 0.85, 0.75], "La38": [11.42, 0.15, 5.37], "La41": [7.47, 1.86, 11.09], "La42": [8.85, 2.7, 3.2], "O50": [7.29, 2.85, 5.05], "O74": [3.51, 3.98, 6.73], "O76": [9.03, 0.57, 1.77], "O78": [10.01, 2.19, 10.24], "O79": [1.47, 0.75, 10.2], "O80": [11.02, 11.94, 7.68], "O85": [10.29, 4.44, 10.35], "O87": [9.48, 3.34, 0.66], "O92": [6.13, 2.12, 9.08], "O95": [7.87, 0.18, 9.55], "O99": [5.37, 1.44, 0.6], "O104": [6.21, 10.46, -0.31], "O105": [6.45, 2.97, 2.56], "C106": [9.96, 3.34, 10.87]}}, {"charge": "+3", "unpaired_electrons": 1, "carriers": "on or beside the defect", "formation_energy_in_r2scan_ev": -2.55, "correction_included_in_hse06_ev": 1.17, "bonds_of_the_added_C": "O at 1.31, O at 1.35, O at 1.40 Å", "atoms_with_most_spin": [{"atom": "C106", "spin": 0.49}, {"atom": "O85", "spin": 0.13, "from_the_added_atom_angstrom": 1.3, "bonds": "C at 1.31, La at 2.58, La at 2.60 Å"}, {"atom": "La41", "spin": 0.11, "from_the_added_atom_angstrom": 2.6, "bonds": "O at 2.33, O at 2.43, O at 2.45, O at 2.50, O at 2.61, O at 2.63, O at 3.09 Å"}, {"atom": "O87", "spin": 0.1, "from_the_added_atom_angstrom": 1.3, "bonds": "C at 1.35, La at 2.57, La at 2.60, La at 2.63, La at 2.97 Å"}], "other_minima": [{"uncorrected_energy_over_this_in_hse06_ev": 0.15, "unpaired_electrons": 1}], "unpaired_electrons_tried_in_either_method": [1], "starts": {"HSE06": 2, "r²SCAN": 13}, "largest_force_ev_per_angstrom": 0.036, "relaxed_positions_of_atoms_that_moved_over_0.15_angstrom": {"Al20": [10.36, 1.76, 8.44], "La24": [10.42, 5.66, 1.34], "La27": [11.38, 0.94, 0.72], "La38": [11.41, 0.15, 5.35], "La41": [7.56, 1.99, 10.94], "O50": [7.3, 2.86, 5.04], "O76": [9.07, 0.54, 1.8], "O78": [10.07, 2.16, 10.23], "O79": [1.52, 0.74, 10.19], "O80": [11.04, 11.94, 7.68], "O85": [10.23, 4.52, 10.38], "O87": [9.56, 3.28, 0.74], "O92": [6.14, 2.16, 8.98], "O95": [7.83, 0.17, 9.53], "O99": [5.42, 1.43, 0.54], "O103": [9.44, 7.04, 7.86], "O105": [6.43, 2.97, 2.57], "C106": [9.72, 3.39, 10.81]}}, {"charge": "+2", "unpaired_electrons": 0, "carriers": "on or beside the defect", "lowest_of_the_charges_tried_at_fermi_levels": "above 2.40 eV and below 3.81 eV", "formation_energy_in_r2scan_ev": -1.78, "correction_included_in_hse06_ev": 0.54, "bonds_of_the_added_C": "O at 1.29, O at 1.29, La at 2.59 Å", "unpaired_electrons_tried_in_either_method": [0, 2], "starts": {"HSE06": 1, "r²SCAN": 29}, "largest_force_ev_per_angstrom": 0.012, "relaxed_positions_of_atoms_that_moved_over_0.15_angstrom": {"Al13": [9.51, 5.71, 4.88], "La24": [10.44, 5.88, 1.51], "La27": [11.37, 0.98, 0.59], "La37": [9.94, 4.73, 7.95], "La41": [7.81, 2.16, 10.58], "O44": [11.02, 5.52, 5.71], "O46": [6.83, 6.41, 9.84], "O50": [7.33, 2.84, 5.02], "O65": [3.74, 3.33, 1.42], "O75": [10.89, 7.62, 11.4], "O76": [9.16, 0.58, 1.9], "O78": [10.01, 1.4, 10.17], "O82": [8.46, 5.07, 6.13], "O85": [10.29, 5.11, 10.48], "O87": [9.49, 3.7, 0.53], "O92": [6.13, 2.23, 8.78], "O95": [7.64, 0.13, 9.46], "O99": [5.57, 1.39, 0.42], "O103": [9.49, 7.02, 7.86], "O105": [6.41, 2.96, 2.57], "C106": [9.48, 4.13, 10.72]}}, {"charge": "+1", "unpaired_electrons": 1, "carriers": "on or beside the defect", "formation_energy_in_r2scan_ev": 1.39, "correction_included_in_hse06_ev": 0.16, "bonds_of_the_added_C": "O at 1.37, O at 1.38, La at 2.48 Å", "atoms_with_most_spin": [{"atom": "C106", "spin": 0.55}, {"atom": "O85", "spin": 0.11, "from_the_added_atom_angstrom": 1.4, "bonds": "C at 1.37, La at 2.44, La at 2.51, La at 2.63, La at 2.90 Å"}, {"atom": "O87", "spin": 0.1, "from_the_added_atom_angstrom": 1.4, "bonds": "C at 1.38, La at 2.50, La at 2.50, La at 2.86 Å"}], "other_minima": [{"uncorrected_energy_over_this_in_hse06_ev": 0.71, "unpaired_electrons": 1}], "unpaired_electrons_tried_in_either_method": [1], "starts": {"HSE06": 2, "r²SCAN": 30}, "largest_force_ev_per_angstrom": 0.02, "relaxed_positions_of_atoms_that_moved_over_0.15_angstrom": {"Al13": [9.51, 5.7, 4.89], "La24": [10.43, 5.8, 1.46], "La27": [11.35, 1.02, 0.58], "La37": [9.95, 4.72, 8.04], "La41": [7.89, 2.29, 10.46], "O44": [11.03, 5.53, 5.7], "O50": [7.33, 2.85, 5.0], "O65": [3.74, 3.34, 1.43], "O75": [10.91, 7.65, 11.45], "O76": [9.18, 0.58, 1.93], "O78": [10.04, 1.3, 10.13], "O82": [8.47, 5.06, 6.16], "O85": [10.3, 5.28, 10.46], "O86": [7.42, 0.61, 6.5], "O87": [9.45, 3.72, 0.46], "O95": [7.59, 0.17, 9.48], "O99": [5.51, 1.37, 0.43], "O101": [9.41, 4.92, 3.35], "O105": [6.41, 2.95, 2.55], "C106": [9.41, 4.24, 10.59]}}, {"charge": "0", "unpaired_electrons": 2, "carriers": "on or beside the defect", "formation_energy_in_r2scan_ev": 4.18, "bonds_of_the_added_C": "O at 1.29, La at 2.51, La at 2.71, La at 2.75 Å", "atoms_with_most_spin": [{"atom": "C106", "spin": 1.15}, {"atom": "O85", "spin": 0.39, "from_the_added_atom_angstrom": 1.3, "bonds": "C at 1.29, La at 2.52, La at 2.68 Å"}], "other_minima": [{"uncorrected_energy_over_this_in_hse06_ev": 0.06, "unpaired_electrons": 2}, {"uncorrected_energy_over_this_in_hse06_ev": 0.35, "unpaired_electrons": 0}], "unpaired_electrons_tried_in_either_method": [0, 2], "starts": {"HSE06": 3, "r²SCAN": 43}, "largest_force_ev_per_angstrom": 0.026, "relaxed_positions_of_atoms_that_moved_over_0.15_angstrom": {"La24": [10.33, 5.39, 1.25], "La29": [1.48, 6.34, 10.06], "La37": [10.06, 4.81, 7.71], "La41": [8.13, 2.53, 10.48], "O43": [0.97, 5.4, 7.98], "O85": [10.8, 4.87, 10.22], "C106": [9.51, 4.83, 10.16]}}, {"charge": "−1", "unpaired_electrons": 1, "carriers": "on or beside the defect", "lowest_of_the_charges_tried_at_fermi_levels": "above 3.81 eV and below 3.87 eV", "formation_energy_in_r2scan_ev": 7.06, "correction_included_in_hse06_ev": 0.06, "bonds_of_the_added_C": "O at 1.38, La at 2.49, La at 2.54, La at 2.57, La at 2.62 Å", "atoms_with_most_spin": [{"atom": "C106", "spin": 0.6}, {"atom": "O85", "spin": 0.18, "from_the_added_atom_angstrom": 1.4, "bonds": "C at 1.38, La at 2.40, La at 2.49, La at 2.54 Å"}], "other_minima": [{"uncorrected_energy_over_this_in_hse06_ev": 0.14, "unpaired_electrons": 1}, {"uncorrected_energy_over_this_in_hse06_ev": 0.47, "unpaired_electrons": 1}], "unpaired_electrons_tried_in_either_method": [1, 3], "starts": {"HSE06": 4, "r²SCAN": 48}, "largest_force_ev_per_angstrom": 0.011, "relaxed_positions_of_atoms_that_moved_over_0.15_angstrom": {"La29": [1.44, 6.32, 10.05], "O43": [1.06, 5.38, 7.94], "O84": [8.07, 6.38, 1.02], "O85": [10.67, 5.2, 10.05], "C106": [9.32, 4.91, 10.13]}}, {"charge": "−2", "unpaired_electrons": 0, "carriers": "on or beside the defect", "formation_energy_in_r2scan_ev": 9.97, "correction_included_in_hse06_ev": 0.34, "bonds_of_the_added_C": "O at 1.60, Al at 1.95, Al at 1.95, La at 2.49, La at 2.67 Å", "unpaired_electrons_tried_in_either_method": [0, 2], "starts": {"HSE06": 2, "r²SCAN": 51}, "largest_force_ev_per_angstrom": 0.022, "relaxed_positions_of_atoms_that_moved_over_0.15_angstrom": {"La36": [4.14, 0.52, 10.24], "O49": [3.56, 2.83, 10.64], "O53": [1.26, 2.59, 1.28], "O65": [3.78, 3.7, 1.74], "O79": [1.57, 0.7, 10.15], "O89": [0.32, 2.44, 8.13], "O102": [3.1, 1.55, 8.19], "C106": [13.78, 4.09, 10.02]}}, {"charge": "−3", "unpaired_electrons": 1, "carriers": "on or beside the defect", "formation_energy_in_r2scan_ev": 13.47, "correction_included_in_hse06_ev": 0.59, "bonds_of_the_added_C": "Al at 1.94, Al at 1.95, La at 2.55, La at 2.81 Å", "atoms_with_most_spin": [{"atom": "C106", "spin": 0.77}], "other_minima": [{"uncorrected_energy_over_this_in_hse06_ev": 1.08, "unpaired_electrons": 1, "carriers": "some trapped elsewhere in the film"}], "unpaired_electrons_tried_in_either_method": [1], "starts": {"HSE06": 2, "r²SCAN": 41}, "largest_force_ev_per_angstrom": 0.029, "relaxed_positions_of_atoms_that_moved_over_0.15_angstrom": {"Al1": [3.79, 6.83, 7.43], "Al2": [6.17, 9.79, 7.34], "Al3": [9.15, 10.58, 2.82], "Al4": [6.81, 5.79, 11.36], "Al7": [9.32, 8.94, 5.6], "Al12": [1.69, 2.04, 9.28], "Al13": [9.62, 5.75, 4.88], "Al16": [8.31, 1.96, 6.2], "Al20": [10.3, 1.46, 8.42], "La25": [3.9, 9.08, 4.86], "La26": [1.73, 10.52, 8.44], "La29": [1.71, 6.4, 10.03], "La31": [7.06, 6.92, 6.49], "La32": [9.2, 7.59, 9.51], "La34": [3.75, 0.82, 6.17], "La35": [1.51, 3.71, 6.38], "La37": [9.87, 4.57, 8.0], "La41": [8.03, 2.57, 10.54], "O43": [-0.24, 6.01, 8.77], "O44": [11.07, 5.49, 5.86], "O45": [5.12, 5.69, 6.93], "O46": [7.0, 6.59, 9.8], "O47": [1.49, 8.28, 8.6], "O49": [2.33, 5.62, 7.58], "O52": [2.46, 10.6, 6.23], "O54": [5.58, 10.58, 5.7], "O55": [2.14, 4.42, 4.02], "O57": [4.44, 2.45, 4.31], "O59": [7.56, 9.36, 6.15], "O62": [5.04, 8.39, 7.42], "O68": [8.84, 2.34, 7.84], "O71": [3.96, 6.58, 9.22], "O73": [3.48, 6.45, 2.88], "O74": [3.72, 3.34, 6.63], "O76": [9.29, 0.43, 2.22], "O79": [1.5, 0.64, 10.33], "O82": [8.51, 5.21, 6.21], "O83": [6.04, 6.68, 4.48], "O84": [8.16, 6.25, 1.03], "O85": [9.06, 4.65, 10.11], "O86": [7.36, 0.51, 6.64], "O89": [0.26, 2.44, 8.23], "O92": [5.95, 2.23, 8.83], "O93": [3.06, 7.28, 5.85], "O94": [3.78, 11.45, 3.64], "O97": [5.59, 6.87, 0.8], "O98": [9.02, 10.55, 4.61], "O99": [5.41, 1.42, 0.61], "O100": [0.54, 6.77, 3.26], "O101": [9.59, 4.86, 3.36], "O102": [2.88, 1.15, 8.29], "O103": [9.64, 8.13, 7.19], "O105": [6.48, 3.04, 2.57], "C106": [13.76, 3.97, 10.01]}}, {"charge": "−4", "unpaired_electrons": 0, "carriers": "on or beside the defect", "lowest_of_the_charges_tried_at_fermi_levels": "above 3.87 eV", "formation_energy_in_r2scan_ev": 16.24, "correction_included_in_hse06_ev": 1.25, "bonds_of_the_added_C": "Al at 1.90, Al at 1.91, La at 2.46, La at 2.70 Å", "unpaired_electrons_tried_in_either_method": [0], "starts": {"HSE06": 1, "r²SCAN": 30}, "largest_force_ev_per_angstrom": 0.041, "relaxed_positions_of_atoms_that_moved_over_0.15_angstrom": {"Al1": [3.79, 6.83, 7.42], "Al2": [6.17, 9.79, 7.34], "Al3": [9.16, 10.59, 2.81], "Al4": [6.83, 5.79, 11.36], "Al5": [6.09, 2.14, 4.03], "Al7": [9.32, 8.95, 5.6], "Al11": [7.3, 11.0, 5.23], "Al12": [1.68, 2.11, 9.3], "Al13": [9.63, 5.74, 4.89], "Al16": [8.3, 1.95, 6.2], "Al20": [10.28, 1.43, 8.41], "La25": [3.89, 9.1, 4.85], "La26": [1.72, 10.53, 8.44], "La29": [1.72, 6.3, 10.0], "La31": [7.05, 6.91, 6.49], "La32": [9.21, 7.6, 9.48], "La34": [3.74, 0.83, 6.17], "La35": [1.53, 3.7, 6.44], "La36": [4.13, 0.48, 10.23], "La37": [9.9, 4.55, 8.01], "La40": [2.4, 2.19, 3.16], "La41": [8.02, 2.55, 10.54], "O43": [-0.27, 6.03, 8.75], "O44": [11.08, 5.49, 5.87], "O45": [5.12, 5.7, 6.92], "O46": [7.01, 6.61, 9.81], "O47": [1.51, 8.28, 8.57], "O49": [2.33, 5.65, 7.55], "O52": [2.44, 10.6, 6.21], "O54": [5.57, 10.59, 5.7], "O55": [2.14, 4.44, 4.04], "O57": [4.45, 2.46, 4.31], "O59": [7.54, 9.36, 6.13], "O62": [5.04, 8.4, 7.42], "O68": [8.81, 2.33, 7.85], "O71": [3.97, 6.59, 9.21], "O73": [3.49, 6.46, 2.87], "O74": [3.73, 3.34, 6.64], "O76": [9.28, 0.43, 2.21], "O79": [1.48, 0.66, 10.31], "O82": [8.53, 5.22, 6.22], "O83": [6.07, 6.65, 4.46], "O84": [8.18, 6.23, 1.04], "O85": [9.05, 4.64, 10.11], "O86": [7.34, 0.5, 6.63], "O89": [0.22, 2.4, 8.2], "O92": [5.94, 2.2, 8.87], "O93": [3.08, 7.29, 5.83], "O94": [3.78, 11.46, 3.62], "O97": [5.61, 6.88, 0.8], "O98": [9.01, 10.55, 4.61], "O99": [5.42, 1.43, 0.61], "O100": [0.56, 6.78, 3.23], "O101": [9.61, 4.86, 3.37], "O102": [2.81, 1.13, 8.25], "O103": [9.65, 8.17, 7.18], "O105": [6.49, 3.04, 2.57], "C106": [13.78, 3.99, 9.98]}}]}